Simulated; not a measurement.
{"formula": "MnSnSe3", "space_group": "P2_1/m", "property": "band gap", "method": {"name": "HSE06, without phonons or spin–orbit coupling", "program": "dft", "known_error": "In our tests HSE06 left no gap in two magnets that are measured to have one of about 1 eV or more."}, "notes": ["The calculation keeps the crystal's symmetry, so it could miss a gap that needs orbitals or charges to order, or atoms to pair.", "The remaining notes are on the crystal's structure and ground state.", "Without a U, r²SCAN+rVV10 can turn an insulating sulfide or selenide with moments into a metal, as r²SCAN did GaV₄S₈ in our tests, though most such metals had no gap in HSE06 either.", "r²SCAN+rVV10 can give a metal moments that are too large, or that the real one lacks, and can choose the wrong order."], "structure": {"cell": {"a": 6.655, "b": 3.821, "c": 9.356, "beta": 90.6}, "sites": [["Mn", "2e", 0.0782, 0.25, 0.3199], ["Sn", "2e", 0.4214, 0.25, 0.698], ["Se", "2e", 0.075, 0.25, 0.8261], ["Se", "2e", 0.3899, 0.25, 0.1585], ["Se", "2e", 0.7633, 0.25, 0.5048]], "relaxed_in": "r²SCAN+rVV10", "starting_structure": "a calculated one from the Alexandria database"}, "values": {"band_gap_eV": 0.0}, "ground_state": {"method": "r²SCAN+rVV10", "program": "dft", "energy_above_hull_meV_per_atom": 52, "band_gap_eV": 0.0, "band_gap_with_spin_orbit_eV": 0.0, "magnetic_order": "antiferromagnetic"}, "run_times": {"this_property": ["HSE06 single point with band energies, 2 runs (20 atoms, 36 k-points, bands at 11 k-points, spin-polarised): 86 s to 1.7 min each on 32 vCPUs (AMD EPYC).", "PBEsol+U single point, 2 runs (20 atoms, 8 k-points, spin-polarised): 18 s each on 4 vCPUs (AMD EPYC).", "PBEsol+U search for the lowest filling of the orbitals (20 atoms, 8 k-points, spin-polarised, light settings): 18 s on 4 vCPUs (AMD EPYC).", "Together these used 1.7 vCPU-hours."]}}